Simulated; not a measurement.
{"formula": "Nb2FeGe2", "space_group": "C2/m", "property": "magnetic ground state among collinear orders", "method": {"name": "r²SCAN", "program": "dft", "known_error": "On metals of V to Ni other than oxides and halides in our tests, it told rightly whether a magnet has a net moment or is an antiferromagnet in 82 of 96, made strong magnets' net moments 14% too large on average, and gave moments to 13 of 22 that have no magnetic order. Its competing phases and elements may have used any of our builds. Put on one zero, their energies agreed within 0.13 meV per atom in nine of ten, but about one magnetic run in fifty ended in another state."}, "notes": ["The moments are spins alone, and a site's is that within a sphere whose radius is about 0.4 of its atom's shortest bond.", "A label such as Nb2 counts that element's sites, in the structure's order.", "r²SCAN puts the magnetic metals Cr, Fe and Co too low in energy beside many of their compounds, so one that has been made can seem unstable, most of all where that element is among its competing phases.", "Plain r²SCAN's moments in the antiferromagnetic metals that we tested were about right where the measured ones are large, but 1 to 2 μB too high where those are about 2 μB or less. Plain r²SCAN also gives moments, small or large, to many metals that have no magnetic order."], "caution": "Some of these results are doubtful; see the notes after them.", "structure": {"cell": {"a": 9.665, "b": 3.875, "c": 9.294, "beta": 117.63}, "sites": [["Nb", "4i", 0.0047, 0, 0.1739], ["Nb", "4i", 0.185, 0, 0.6017], ["Fe", "4i", 0.2868, 0, 0.1414], ["Ge", "4i", 0.3527, 0, 0.9266], ["Ge", "4i", 0.4705, 0, 0.6193]], "relaxed_in": "r²SCAN", "starting_structure": "a calculated one from the Alexandria database"}, "values": {"magnetic_order": "antiferromagnetic", "kind_of_order_is_decided_in_this_method": true, "net_moment_μB_per_formula_unit": 0.0, "site_moments_μB": {"Nb2": [0.06, -0.06], "Fe": [1.95, -1.95]}, "list_of_orders": [{"order": "the ground state's order (spins opposed in none of the Fe–Fe pairs at 3.05 Å, all at 4.91 Å and none at 6.01 Å)", "energy_meV_per_magnetic_atom": -33}, {"order": "spins opposed in none of the Fe–Fe pairs at 3.05 Å, all at 4.91 Å and all at 6.01 Å", "energy_meV_per_magnetic_atom": -23}, {"order": "spins opposed in half of the Fe–Fe pairs at 3.05 Å, all at 4.91 Å and none at 6.01 Å", "energy_meV_per_magnetic_atom": -4.2}, {"order": "spins opposed in half of the Fe–Fe pairs at 3.05 Å, none at 4.91 Å and none at 6.01 Å", "energy_meV_per_magnetic_atom": -2.0}, {"order": "parallel spins", "energy_meV_per_magnetic_atom": 0}, {"order": "spins opposed in all of the Fe–Fe pairs at 3.05 Å, none at 4.91 Å and none at 6.01 Å", "energy_meV_per_magnetic_atom": 15.0}]}, "ground_state": {"method": "r²SCAN", "program": "dft", "energy_above_hull_meV_per_atom": 132}, "notes_on_the_results": {"notes": ["By their coarse meshes of k-points, the list's energies can be several meV off.", "Spins are parallel out to 3.87 Å, and opposed in all of the Fe–Fe pairs at 4.91 Å and in all at 5.21 Å.", "This is the lowest state found from 18 collinear starts. The list's distances and energies, per Fe, are from rougher runs with fewer k-points, on the structure relaxed from parallel spins. With the two compared states relaxed and with the full k-points, this state lies 37 meV per Fe below parallel spins. The list leaves out further states, from +0.6 up."]}}